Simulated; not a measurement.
{"formula": "YHf4N6", "space_group": "Cmcm", "property": "band gap", "method": {"name": "HSE06, without phonons or spin–orbit coupling", "program": "dft", "known_error": "In our tests HSE06 closed several narrow gaps, of up to 0.3 eV, and an optical one of 0.75 eV. A zero can also be false where the real crystal has a lower symmetry."}, "notes": ["The calculation keeps the crystal's symmetry, so it could miss a gap that needs orbitals or charges to order, or atoms to pair."], "structure": {"cell": {"a": 3.169, "b": 10.584, "c": 16.274}, "sites": [["Y", "4c", 0, 0.148, 0.25], ["Hf", "8f", 0, 0.1067, 0.638], ["Hf", "8f", 0, 0.3694, 0.548], ["N", "4a", 0, 0, 0], ["N", "4c", 0, 0.8088, 0.25], ["N", "8f", 0, 0.2709, 0.0815], ["N", "8f", 0, 0.466, 0.6588]], "relaxed_in": "r²SCAN", "starting_structure": "a calculated one from the Alexandria database"}, "values": {"band_gap_eV": 0.0}, "ground_state": {"method": "r²SCAN", "program": "dft", "energy_above_hull_meV_per_atom": 0, "band_gap_eV": 0.0, "band_gap_with_spin_orbit_eV": 0.0, "magnetic_order": "none"}, "run_times": {"this_property": ["HSE06 single point with band energies (22 atoms, 54 k-points, bands at 9 k-points): 3.9 min on 16 vCPUs (AMD EPYC)."]}}